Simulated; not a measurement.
{"formula": "C6H8O3", "space_group": "P2_1/c", "property": "Bader charges", "method": {"name": "r²SCAN+rVV10, with Bader's analysis of the density", "program": "our DFT code", "known_error": "In our tests on over 100 crystals, our DFT code's and VASP's mean charges of an element differed by 0.01 e in the median, and by about 0.3 e at most, in perchlorates, where our DFT code's match a calculation with all the electrons."}, "notes": ["Sites are numbered by element in the order of the structure's list, and are given only where an element's atoms differ by 0.05 e or more.", "A Bader charge is not an oxidation state: in a salt it's usually smaller, and in an alloy it also counts how the atoms share the space.", "Our own script averages the atoms' charges, and gives any maximum of the density on a bond between two like atoms of a non-metal or metalloid to those atoms.", "The remaining notes are on the crystal's structure and ground state.", "In a crystal of molecules, the gap in r²SCAN+rVV10 was typically 35 to 45% narrower than by G₀W₀ in our tests."], "structure": {"cell": {"a": 7.799, "b": 7.755, "c": 9.845, "beta": 111.57}, "sites": [["C", "4e", 0.0541, 0.1994, 0.1034], ["C", "4e", 0.1149, 0.7319, 0.3617], ["C", "4e", 0.1997, 0.5705, 0.3214], ["C", "4e", 0.2734, 0.6844, 0.9869], ["C", "4e", 0.3996, 0.6162, 0.362], ["C", "4e", 0.4418, 0.7175, 0.9464], ["H", "4e", 0.0724, 0.6828, 0.7664], ["H", "4e", 0.1374, 0.5341, 0.2065], ["H", "4e", 0.1932, 0.0418, 0.8875], ["H", "4e", 0.2481, 0.5483, 0.9996], ["H", "4e", 0.2897, 0.0895, 0.1769], ["H", "4e", 0.2899, 0.7508, 0.0888], ["H", "4e", 0.425, 0.2221, 0.4633], ["H", "4e", 0.4545, 0.6196, 0.8699], ["O", "4e", 0.0774, 0.2549, 0.9957], ["O", "4e", 0.1796, 0.1045, 0.2045], ["O", "4e", 0.4908, 0.0289, 0.171]], "relaxed_in": "r²SCAN+rVV10", "starting_structure": "a measured one from the Crystallography Open Database"}, "values": {"mean_charges_e": {"C": 0.43, "H": 0.14, "O": -1.24}, "charges_of_unlike_sites_e": {"C1": 1.64, "C2": 0.02, "C3": -0.05, "C4": 0.02, "C5": 0.99, "C6": -0.05, "H1": 0.08, "H2": 0.08, "H3": 0.09, "H4": 0.05, "H5": 0.65, "H6": 0.01, "H7": 0.08, "H8": 0.08}, "mean_basin_volumes_Å3": {"C": 7.4, "H": 5.3, "O": 17.3}}, "ground_state": {"method": "r²SCAN+rVV10", "program": "our DFT code", "energy_above_hull_meV_per_atom": 150, "magnetic_order": "none"}, "notes_on_the_results": {"notes": ["The remaining notes are on the crystal's structure and ground state.", "Its volume ends 6% smaller than in the measured structure from which it began. The calculation leaves out thermal and zero-point expansion."]}, "run_times": {"this_property": ["Our DFT code, r²SCAN+rVV10 single point with Bader charges (68 atoms, 72 k-points): 51 s on 16 vCPUs (Intel Xeon)."]}}